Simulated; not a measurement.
{"formula": "Sr2MgSb2", "space_group": "Cmc2_1", "property": "infrared spectrum", "method": {"name": "r²SCAN+rVV10, from the harmonic vibrations at Γ and the Born charges, with the response to a field in r²SCAN", "program": "dft", "known_error": "In our tests of r²SCAN on 200 measured infrared and Raman lines of 41 crystals, half of the frequencies were within 1.6% and nine in ten within 7%, soft ones worst, but no intensity was compared with a measurement."}, "notes": ["By symmetry, the optical modes are 5A2, seen in Raman spectra alone; and 9A1 + 4B1 + 9B2, seen in both Raman and infrared spectra.", "Only a few kinds of bond are examined in naming a mode's motion, so it may also stretch others.", "The lines are at their harmonic, transverse frequencies. Stability away from Γ wasn't calculated. Intensities are areas, averaged over directions and for a mole of the formula as it's written. A relative one has the largest as 100, and is null where symmetry forbids the line. Brackets give the direction of the field that is absorbed. Only the main shares of the kinetic energy are given.", "The values leave out spin–orbit coupling.", "The remaining notes are on the crystal's structure and ground state.", "Without spin–orbit coupling, a narrow gap in r²SCAN+rVV10 of a compound of Sb, Te, Hg or Tl can be too wide as well as too narrow.", "With spin–orbit coupling a gap in r²SCAN+rVV10 is usually too narrow, so it needn't be nearer the real one than the gap without."], "caution": "Some of these results are doubtful; see the notes after them.", "structure": {"cell": {"a": 4.766, "b": 17.834, "c": 7.938}, "sites": [["Sr", "4a", 0, 0.0293, 0], ["Sr", "4a", 0, 0.2027, 0.3264], ["Mg", "4a", 0, 0.4051, 0.1545], ["Sb", "4a", 0, 0.1713, 0.7423], ["Sb", "4a", 0, 0.4364, 0.7891]], "relaxed_in": "r²SCAN+rVV10", "starting_structure": "a calculated one, made by putting other elements into a structure from the Materials Project or the Crystallography Open Database and relaxing it with the learned potential PET-OMat"}, "values": {"infrared_active_lines": 22, "strongest_line_cm-1": 136, "its_intensity_km_per_mol": 223, "total_intensity_km_per_mol": 1140, "highest_polar_longitudinal_frequency_cm-1": 272, "lines": [{"frequency_cm-1": 61, "symmetry": "A1 (∥ c)", "relative_intensity": 2, "raman_active": true, "kinetic_energy": "Sb 67%, Sr 31%"}, {"frequency_cm-1": 66, "symmetry": "B2 (∥ b)", "relative_intensity": 1, "raman_active": true, "kinetic_energy": "Sb 60%, Sr 38%"}, {"frequency_cm-1": 68, "symmetry": "A2", "relative_intensity": null, "raman_active": true, "kinetic_energy": "Sr 48%, Sb 48%"}, {"frequency_cm-1": 76, "symmetry": "A1 (∥ c)", "relative_intensity": 0, "raman_active": true, "kinetic_energy": "Sb 58%, Sr 39%"}, {"frequency_cm-1": 79, "symmetry": "A1 (∥ c)", "relative_intensity": 7, "raman_active": true, "kinetic_energy": "Sr 83%"}, {"frequency_cm-1": 80, "symmetry": "B1 (∥ a)", "relative_intensity": 2, "raman_active": true, "kinetic_energy": "Sr 61%, Sb 39%"}, {"frequency_cm-1": 91, "symmetry": "B2 (∥ b)", "relative_intensity": 6, "raman_active": true, "kinetic_energy": "Sr 53%, Sb 45%"}, {"frequency_cm-1": 95, "symmetry": "A2", "relative_intensity": null, "raman_active": true, "kinetic_energy": "Sb 71%, Sr 24%"}, {"frequency_cm-1": 106, "symmetry": "B2 (∥ b)", "relative_intensity": 22, "raman_active": true, "kinetic_energy": "Sb 76%, Sr 23%"}, {"frequency_cm-1": 107, "symmetry": "B1 (∥ a)", "relative_intensity": 9, "raman_active": true, "kinetic_energy": "Sb 53%, Sr 41%"}, {"frequency_cm-1": 108, "symmetry": "A1 (∥ c)", "relative_intensity": 12, "raman_active": true, "kinetic_energy": "Sb 81%, Sr 17%"}, {"frequency_cm-1": 109, "symmetry": "A2", "relative_intensity": null, "raman_active": true, "kinetic_energy": "Sr 76%, Sb 24%"}, {"frequency_cm-1": 112, "symmetry": "A2", "relative_intensity": null, "raman_active": true, "kinetic_energy": "Sr 51%, Sb 47%"}, {"frequency_cm-1": 113, "symmetry": "B2 (∥ b)", "relative_intensity": 3, "raman_active": true, "kinetic_energy": "Sb 64%, Sr 27%"}, {"frequency_cm-1": 119, "symmetry": "A1 (∥ c)", "relative_intensity": 14, "raman_active": true, "kinetic_energy": "Sr 59%, Sb 34%"}, {"frequency_cm-1": 125, "symmetry": "A1 (∥ c)", "relative_intensity": 5, "raman_active": true, "kinetic_energy": "Sr 71%, Sb 28%"}, {"frequency_cm-1": 125, "symmetry": "B2 (∥ b)", "relative_intensity": 73, "raman_active": true, "kinetic_energy": "Sr 61%, Sb 39%"}, {"frequency_cm-1": 129, "symmetry": "A1 (∥ c)", "relative_intensity": 48, "raman_active": true, "kinetic_energy": "Sr 54%, Sb 42%"}, {"frequency_cm-1": 133, "symmetry": "B2 (∥ b)", "relative_intensity": 1, "raman_active": true, "kinetic_energy": "Sr 71%, Sb 24%"}, {"frequency_cm-1": 136, "symmetry": "B1 (∥ a)", "relative_intensity": 100, "raman_active": true, "kinetic_energy": "Sr 57%, Sb 43%"}, {"frequency_cm-1": 141, "symmetry": "B2 (∥ b)", "relative_intensity": 11, "raman_active": true, "kinetic_energy": "Sr 62%, Sb 28%"}, {"frequency_cm-1": 168, "symmetry": "A1 (∥ c)", "relative_intensity": 55, "raman_active": true, "kinetic_energy": "Mg 83%, Sb 16%", "motion": "stretches Mg–Sb"}, {"frequency_cm-1": 198, "symmetry": "B2 (∥ b)", "relative_intensity": 3, "raman_active": true, "kinetic_energy": "Mg 72%, Sr 24%", "motion": "stretches Mg–Sb"}, {"frequency_cm-1": 240, "symmetry": "B2 (∥ b)", "relative_intensity": 37, "raman_active": true, "kinetic_energy": "Mg 93%", "motion": "stretches Mg–Sb"}, {"frequency_cm-1": 246, "symmetry": "A1 (∥ c)", "relative_intensity": 11, "raman_active": true, "kinetic_energy": "Mg 90%", "motion": "stretches Mg–Sb"}, {"frequency_cm-1": 257, "symmetry": "B1 (∥ a)", "relative_intensity": 88, "raman_active": true, "kinetic_energy": "Mg 89%", "motion": "stretches Mg–Sb"}, {"frequency_cm-1": 258, "symmetry": "A2", "relative_intensity": null, "raman_active": true, "kinetic_energy": "Mg 90%", "motion": "stretches Mg–Sb"}]}, "ground_state": {"method": "r²SCAN+rVV10", "program": "dft", "energy_above_hull_meV_per_atom": 0, "magnetic_order": "none"}, "notes_on_the_results": {"notes": ["The second strongest line, at 257 cm⁻¹, is 88% as strong as the strongest, so a small error could make them change places.", "The Born charges, as means over directions and each element's atoms, are 2.21 for Sr, 1.67 for Mg and −3.05 for Sb. A line's dipole needn't follow from the mean Born charges, since their principal values run from 1.47 to 3.11 for Sr."]}, "run_times": {"this_property": ["r²SCAN+rVV10 finite-difference Γ-point phonons with their ground state (10 atoms, 80 k-points): 1.8 min on 16 vCPUs (AMD EPYC).", "r²SCAN DFPT permittivity and Born charges with their ground state (10 atoms, 80 k-points, 270-point k-mesh for the density and further k-points of its own for the field's response): 58 s on 16 vCPUs (AMD EPYC).", "Together these used 43 vCPU-minutes."]}}